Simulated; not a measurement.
{"formula": "KLi3Np2S6", "space_group": "C2/m", "property": "magnetic ground state among collinear orders", "method": {"name": "r²SCAN", "program": "dft", "known_error": "On compounds of Ce, Yb and the actinides in our tests, it told rightly whether a magnet has a net moment or is an antiferromagnet in 29 of 41, and gave moments to 30 of 43 that have no magnetic order."}, "notes": ["The moments are spins alone, and a site's is that within a sphere whose radius is about 0.4 of its atom's shortest bond.", "A label such as S2 counts that element's sites, in the structure's order.", "The values with spin–orbit coupling rest on a further run, with no atom moved and the spins started along c. All the others leave it out. A small change in an actinide's spin doesn't show that the coupling matters little.", "A partly filled 5f shell has several states in r²SCAN, and a calculation can end in one that is up to 0.1 eV per atom above the lowest, with another gap and another ranking of the magnetic orders.", "The moments on neptunium are the spins alone, without the orbital moment, which opposes the spin and is usually as large or larger. The real moments on neptunium, and their order, may be quite different, or they may vanish.", "The fillings of the 5f orbitals in these states weren't compared, so some of the difference between them may not be a coupling of the spins.", "r²SCAN puts the filled 5f levels of neptunium too high and the empty ones too low, so the real gap may be much wider than r²SCAN's.", "With spin–orbit coupling a gap in r²SCAN is usually too narrow, so it needn't be nearer the real one than the gap without."], "caution": "Some of these results are doubtful; see the notes after them.", "values": {"magnetic_order": "antiferromagnetic", "kind_of_order_is_decided_in_this_method": true, "net_moment_μB_per_formula_unit": 0.0, "site_moments_μB": {"Np": [2.86, -2.86], "S2": [0.05, -0.05], "S3": [0.04, -0.04]}, "with_spin_orbit": {"sizes_of_spin_moments_μB": {"Np": 2.69}}, "without_it_on_the_same_k_points": {"sizes_of_spin_moments_μB": {"Np": 2.86}}, "list_of_orders": [{"order": "the ground state's order (spins opposed in none of the Np–Np pairs at 4.02 Å, all at 4.17 Å, all at 6.46 Å and none at 7.30 Å)", "energy_meV_per_magnetic_atom": -113}, {"order": "spins opposed in none of the Np–Np pairs at 4.02 Å, all at 4.17 Å, none at 6.46 Å and 1/3 at 7.30 Å", "energy_meV_per_magnetic_atom": -112}, {"order": "spins opposed in none of the Np–Np pairs at 4.02 Å, all at 4.17 Å, none at 6.46 Å and 2/3 at 7.30 Å", "energy_meV_per_magnetic_atom": -112}, {"order": "spins opposed in none of the Np–Np pairs at 4.02 Å, all at 4.17 Å, all at 6.46 Å and all at 7.30 Å", "energy_meV_per_magnetic_atom": -112}, {"order": "spins opposed in all of the Np–Np pairs at 4.02 Å, half at 4.17 Å, none at 6.46 Å and 2/3 at 7.30 Å", "energy_meV_per_magnetic_atom": -109}, {"order": "parallel spins", "energy_meV_per_magnetic_atom": 0}]}, "structure": {"cell": {"a": 15.968, "b": 4.035, "c": 8.982, "beta": 99.46}, "sites": [["K", "2a", 0, 0, 0], ["Li", "2c", 0, 0, 0.5], ["Li", "4i", 0.3489, 0, 0.2646], ["Np", "4i", 0.3355, 0, 0.6653], ["S", "4i", 0.163, 0, 0.5527], ["S", "4i", 0.1941, 0, 0.1565], ["S", "4i", 0.4976, 0, 0.7204]], "relaxed_in": "r²SCAN", "starting_structure": "a calculated one from the Alexandria database"}, "ground_state": {"method": "r²SCAN", "program": "dft", "energy_above_hull_meV_per_atom": 75}, "notes_on_the_results": {"notes": ["By their coarse meshes of k-points, the list's energies can be several meV off.", "Spins are parallel out to 4.03 Å, and opposed in all of the Np–Np pairs at 4.20 Å. The spins form (001) layers 2.9 to 5.9 Å apart, two up and two down.", "This is the lowest state found from 14 collinear starts. The list's distances and energies, per Np, are from rougher runs with fewer k-points, on the structure relaxed from parallel spins. With the two compared states relaxed and with the full k-points, this state lies 107 meV per Np below parallel spins. The list leaves out further states, from −112 up."]}}